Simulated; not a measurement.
{"formula": "K2GaAs2", "space_group": "P2_1/c", "property": "spin–orbit splittings at the band edges", "method": {"name": "r²SCAN with spin–orbit coupling", "program": "dft", "known_error": "In our tests on 11 semiconductors with no atom heavier than tellurium, r²SCAN's split-off energies were typically 5% under the measured ones (in Carrier and Wei, arXiv:cond-mat/0403409), while its gaps are usually too narrow, and its spin splittings have had only one test against measurement (Sakano et al., arXiv:1205.3005)."}, "notes": ["The bands, and so the gap, were made self-consistent with spin–orbit coupling, with no atom moved.", "The crystal has an inversion, which with time reversal keeps every level twofold, so no band's spins are split.", "Coordinates of k are in the reciprocal axes of the conventional cell.", "The remaining notes are on the crystal's structure and ground state.", "The gap in r²SCAN+rVV10 is typically 20 to 30% too narrow, by our tests."], "values": {"r²SCAN_gap_without_the_coupling_eV": 1.47, "r²SCAN_gap_with_the_coupling_eV": 1.47, "valence_top_at": "zone-boundary point k = (0.5, 0, 0)", "conduction_bottom_at": "near k = (0.11, 0, 0.1)", "valence_spin_splitting_meV": 0, "valence_spin_splitting_coefficient_α_eV_Å": 0, "conduction_spin_splitting_meV": 0, "conduction_spin_splitting_coefficient_α_eV_Å": 0}, "structure": {"cell": {"a": 8.828, "b": 14.351, "c": 11.021, "beta": 118}, "sites": [["K", "4e", -0.0032, 0.1273, 0.0343], ["K", "4e", 0.2066, 0.1137, 0.5249], ["K", "4e", 0.4161, 0.6331, 0.0893], ["K", "4e", 0.4763, 0.1204, 0.9461], ["Ga", "4e", 0.0013, 0.0581, 0.7409], ["Ga", "4e", 0.1524, 0.716, 0.2514], ["As", "4e", 0.1046, 0.2153, 0.7729], ["As", "4e", 0.2117, 0.5523, 0.2528], ["As", "4e", 0.272, 0.5279, 0.7753], ["As", "4e", 0.3815, 0.6855, 0.7772]], "relaxed_in": "r²SCAN+rVV10", "starting_structure": "a measured one from the Crystallography Open Database"}, "ground_state": {"method": "r²SCAN+rVV10", "program": "dft", "energy_above_hull_meV_per_atom": 0, "magnetic_order": "none"}, "notes_on_the_results": {"notes": ["Without the coupling, neither edge is a threefold level that lies clear of the other bands, so no split-off energy is given."]}, "run_times": {"this_property": ["r²SCAN single point (40 atoms, 8 k-points): 60 s on 4 vCPUs (Intel Xeon).", "r²SCAN single point (40 atoms, 40 k-points): 62 s on 16 vCPUs (Intel Xeon).", "r²SCAN single point with band energies, 4 runs (40 atoms, 8 k-points): from 27 s (bands at 20 k-points) to 73 s (bands at 37 k-points) on 16 vCPUs (Intel Xeon), summing to 2.8 min.", "r²SCAN+SOC single point with band energies (40 atoms, 8 k-points, with a search for the band edges over many further k-points): 1.7 min on 16 vCPUs (Intel Xeon).", "Together these used 93 vCPU-minutes."]}}